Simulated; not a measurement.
{"formula": "Zr2AsP", "space_group": "P6_3/mmc", "property": "orbital make-up of the electronic states", "method": {"name": "r²SCAN, with Löwdin's projections of the states", "program": "our DFT code", "known_error": "In our tests on 61 crystals, our DFT code and VASP agreed within 0.05 eV on a centre and 1 point on a share nine times in ten, but another choice of orbitals often changes a share by 10 to 60% of itself, and typically moves a centre by 0.1 eV, or by 0.3 for an early metal's d and 0.7 for a metal's p."}, "notes": ["Our DFT code projects the states on free atoms' orbitals, made orthogonal by Löwdin's method, and our own script averages over energy, so counts and shares are approximate.", "A shell's centre is the mean energy of the middle 80% of its filled states, over all its element's atoms, and its marks are the means around their 10% and 90% points. Its count includes its share of the bonds, so a formally empty shell has one too.", "Energies are from the Fermi level, and states are counted down to −17 eV. A shell may have gaps between its marks, so its centre is a mean and needn't be a level. Weight in a distant band can pull a mark far out, and the centre too.", "Densities of states are of both spins, and are converged to about 5%, except beside narrow peaks and in dips. Those at the Fermi level are averaged over about 0.1 eV, so beside a steep edge they take in its tail.", "The rest of the states lies in shells that aren't named, such as most elements' outer s, or in no orbital, as between the atoms. Most metals' empty p shells aren't projected on, so their neighbours' counts and shares take in part of that weight."], "values": {"filled_shells": {"Zr 4d": {"electrons_per_atom": 3.1, "centre_eV": -3.07, "lower_mark_eV": null, "upper_mark_eV": -0.6}, "As 4s": {"electrons_per_atom": 1.5, "centre_eV": -11.26, "lower_mark_eV": -11.9, "upper_mark_eV": -10.1}, "As 4p": {"electrons_per_atom": 3.8, "centre_eV": -3.26, "lower_mark_eV": -5.0, "upper_mark_eV": -1.7}, "P 3p": {"electrons_per_atom": 3.7, "centre_eV": -4.2, "lower_mark_eV": -5.5, "upper_mark_eV": -2.8}}, "states_at_the_fermi_level_per_eV_per_atom": 0.27, "mean_states_per_eV_per_atom_in_ranges_from_the_fermi_level": {"−1.5 to 0 eV": 0.35, "−0.3 to 0 eV": 0.25, "0 to 0.3 eV": 0.28, "0 to 1.5 eV": 0.48}, "shares_at_the_fermi_level_percent": {"Zr 4d": 87, "As 4p": 4, "P 3p": 3, "the rest": 5}, "states_at_the_fermi_level_per_eV_per_atom_of_its_element": {"Zr 4d": 0.47, "As 4s": 0.005, "As 4p": 0.044, "P 3p": 0.03}}, "structure": {"cell": {"a": 3.757, "c": 12.734}, "sites": [["Zr", "4f", "1/3", "2/3", 0.6119], ["As", "2c", "1/3", "2/3", 0.25], ["P", "2a", 0, 0, 0]], "relaxed_in": "r²SCAN", "starting_structure": "a calculated one from the Alexandria database"}, "ground_state": {"method": "r²SCAN", "program": "our DFT code", "energy_above_hull_meV_per_atom": 0, "magnetic_order": "none"}, "notes_on_the_results": {"notes": ["Part of Zr 4d lies far down, among the s bands, which pull its lower mark down to −8.1 eV, so that isn't given as a value.", "Within 1.5 eV of the Fermi level the density of states, per eV and atom and averaged over about 0.1 eV, is highest (0.90) at the upper end of that range. Within 1.5 eV of the Fermi level it is lowest (0.24) at −0.15 eV."]}, "run_times": {"this_property": ["Our DFT code, r²SCAN single point with density of states (8 atoms, 363 k-points, 2,400-point k-mesh for the density of states): 27 s on 4 vCPUs (AMD EPYC)."]}}